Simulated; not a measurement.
{"formula": "C10H9AuBrNS", "space_group": "P-1", "property": "Bader charges", "method": {"name": "r²SCAN+rVV10, with Bader's analysis of the density", "program": "our DFT code", "known_error": "In our tests on over 100 crystals, our DFT code's and VASP's mean charges of an element differed by 0.01 e in the median, and by about 0.3 e at most, in perchlorates, where our DFT code's match a calculation with all the electrons."}, "notes": ["Sites are numbered by element in the order of the structure's list, and are given only where an element's atoms differ by 0.05 e or more.", "A Bader charge is not an oxidation state: in a salt it's usually smaller, and in an alloy it also counts how the atoms share the space.", "Our own script averages the atoms' charges, and gives any maximum of the density on a bond between two like atoms of a non-metal or metalloid to those atoms.", "The values leave out spin–orbit coupling.", "The remaining notes are on the crystal's structure and ground state.", "In a crystal of molecules, the gap in r²SCAN+rVV10 was typically 35 to 45% narrower than by G₀W₀ in our tests."], "caution": "The crystal's structure or ground state is in some doubt; see the notes after the results.", "structure": {"cell": {"a": 7.678, "b": 7.856, "c": 9.624, "alpha": 97.52, "beta": 94.46, "gamma": 110.45}, "sites": [["N", "2i", 0.0569, 0.3121, 0.1644], ["H", "2i", 0.0399, 0.8425, 0.6773], ["H", "2i", 0.0614, 0.8437, 0.3075], ["H", "2i", 0.071, 0.4582, 0.664], ["H", "2i", 0.1504, 0.3692, 0.3783], ["H", "2i", 0.2796, -0.0136, 0.8451], ["H", "2i", 0.3301, 0.8272, 0.5965], ["H", "2i", 0.3713, 0.6069, 0.5841], ["H", "2i", 0.3537, 0.1028, 0.2995], ["H", "2i", 0.4613, 0.1745, 0.0711], ["Au", "2i", 0.4279, 0.6176, 0.2597], ["C", "2i", 0.0159, 0.3022, 0.3109], ["C", "2i", 0.0059, 0.7673, 0.0798], ["C", "2i", 0.0673, 0.8069, 0.9502], ["C", "2i", 0.109, 0.8722, 0.2071], ["C", "2i", 0.1177, 0.6032, 0.6541], ["C", "2i", 0.2099, 0.4386, 0.132], ["C", "2i", 0.2323, 0.9535, 0.9449], ["C", "2i", 0.2817, 0.6837, 0.6099], ["C", "2i", 0.2731, 1.0182, 0.2014], ["C", "2i", 0.3332, 0.0586, 0.0721], ["S", "2i", 0.2066, 0.4181, 0.9523], ["Br", "2i", 0.2909, 0.1758, 0.5889]], "relaxed_in": "r²SCAN+rVV10", "starting_structure": "a measured one from the Crystallography Open Database"}, "values": {"mean_charges_e": {"N": -1.31, "H": 0.07, "Au": 0.19, "C": 0.06, "S": 0.32, "Br": -0.5}, "charges_of_unlike_sites_e": {"H1": 0.08, "H2": 0.09, "H3": 0.04, "H4": 0.09, "H5": 0.09, "H6": 0.07, "H7": 0.06, "H8": 0.08, "H9": 0.06, "C1": 0.31, "C2": -0.21, "C3": 0.38, "C4": 0.0, "C5": -0.07, "C6": 0.33, "C7": 0.0, "C8": -0.08, "C9": -0.02, "C10": -0.02}, "mean_basin_volumes_Å3": {"N": 10.4, "H": 6.3, "Au": 33.1, "C": 10.4, "S": 24.0, "Br": 38.4}}, "ground_state": {"method": "r²SCAN+rVV10", "program": "our DFT code", "energy_above_hull_meV_per_atom": 246, "magnetic_order": "none"}, "notes_on_the_results": {"notes": ["The remaining notes are on the crystal's structure and ground state.", "The crystal's relaxation moved far from the starting structure."]}, "run_times": {"this_property": ["Our DFT code, r²SCAN+rVV10 single point with Bader charges (46 atoms, 80 k-points): 31 s on 16 vCPUs (AMD EPYC)."]}}